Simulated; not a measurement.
{"formula": "BaNi(SeO3)2", "space_group": "C2/c", "property": "band gap", "method": {"name": "HSE06, without phonons or spin–orbit coupling", "program": "dft", "known_error": "In our tests on 44 magnetic insulators of 3d metals, HSE06 missed the measured gap, mostly an edge of absorption, by 0.7 eV on average, and was usually too wide."}, "notes": ["The least direct gap is taken within one spin.", "Excitations within a partly filled d shell can absorb light far below this gap.", "Coordinates of k are in the reciprocal axes of the conventional cell.", "The remaining notes are on the crystal's structure and ground state.", "r²SCAN+U can choose the wrong magnetic order, or give one to a crystal that really has none."], "caution": "The crystal's structure or ground state is in some doubt; see the notes after the results.", "values": {"band_gap_eV": 3.5, "gap_type": "between opposite spins", "valence_top_at": "zone-boundary point k = (1, 0, 0)", "conduction_bottom_at": "zone-boundary point k = (1, 0, 0)", "least_direct_gap_eV": 3.75, "least_direct_gap_at": "zone-boundary point k = (1, 0, 0)", "sizes_of_the_largest_moments_within_atomic_spheres_μB": {"Ni": 1.67}}, "structure": {"cell": {"a": 7.824, "b": 5.202, "c": 15.921, "beta": 97.52}, "sites": [["Ba", "4e", 0, 0.0185, 0.25], ["Ni", "4a", 0, 0, 0], ["Se", "8f", 0.1619, 0.4965, 0.4104], ["O", "8f", 0.0676, 0.209, 0.906], ["O", "8f", 0.0062, 0.2949, 0.0811], ["O", "8f", 0.189, 0.4592, 0.3084]], "relaxed_in": "r²SCAN+U (U = 2.4 eV on Ni)", "starting_structure": "a calculated one from the Open Quantum Materials Database"}, "ground_state": {"method": "r²SCAN+U", "program": "dft", "energy_above_hull_meV_per_atom": 68, "band_gap_eV": 2.43, "magnetic_order": "ferromagnetic", "kind_of_order_is_decided_in_this_method": false}, "notes_on_the_results": {"notes": ["The valence top is in the majority spin, and the conduction bottom in the other.", "The remaining notes are on the crystal's structure and ground state.", "The crystal lies 68 meV per atom above another structure of this formula, one built by analogy with a form of BaCoSe₂O₆, in space group Pnma.", "The magnetic order is undecided, since the lowest states are too close to rank with confidence."]}, "run_times": {"this_property": ["HSE06 single point with band energies (20 atoms, 30 k-points, bands at 4 k-points, spin-polarised): 85 s on 16 vCPUs (AMD EPYC)."]}}